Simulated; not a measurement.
{"material": "AuIn₂ with Cu on 1 of 7 Au sites", "family": "alloyed compounds of solder joints and wire bonds", "design": {"compound": "AuIn2", "pad_additive": "Cu", "pad_percent": 20, "solder_additive": "none", "solder_percent": 10}, "formula": "Au6CuIn14", "started_from": "a measured structure of the plain compound (Wyckoff, Crystal Structures, volume 1, 1963; Crystallography Open Database 9009001)", "space_group_of_that_start": "Fm-3m", "method": "r²SCAN, at 0 K, with the cell and atoms relaxed and without spin–orbit coupling", "check_against_measurements": {"summary": "For plain compounds the change of volume passed its check against diffraction, where differences between two missed by 1.6 percentage points (root mean square, 106 crystals), or 2.1 for those of Fe and Co (19). So did an additive's effect on it in alloys without Fe or Co, missing by 0.8 in 10 series. The heat was compared with calorimetry on 52 crystals, and on 11 additions, whose effects it missed by 3.7 kJ for each mole of atoms, against a bar of 2.5, and the energy above rivals is unchecked.", "properties": {"change of volume": {"bar": "missed, with an error in an additive's effect of 1.01 percentage points in alloys with Fe or Co, the only ones that missed, against a bar of 1 and 1.7 for predicting no change", "least_change_taken_as_resolved": "2.2 percentage points"}, "heat of reaction": {"bar": "missed, with an error in a change of 11 kJ for each mole of atoms, against a bar of 8 and 27 for predicting no change", "least_change_taken_as_resolved": "11.1 kJ/mol of atoms"}}}, "warnings": "The compound is in the lowest of the ordered structures that were tried, which isn't always the one that is known, and it may form only when hot or under pressure. Most measured compounds of Cu, Ni, Fe and Co give out more heat than is calculated, so a positive heat needn't mean that one doesn't form. The rivals are the elements and a list of binary compounds, calculated in the same way, with no solid solutions or ternary compounds. Phonons aren't tested.", "volume_change_on_forming_from_the_solid_elements_percent": 0.59, "heat_of_formation_kJ_per_mole_of_atoms": -26.72, "energy_above_its_rivals_kJ_per_mole_of_atoms": -0.66, "rivals_lowest_mixture_by_shares_of_the_atoms": {"In": 0.075, "AuIn2": 0.857, "Cu7In3": 0.068}, "largest_move_of_an_atom_on_relaxing_angstrom": 0.09, "largest_strain_of_the_cells_shape_percent": 0.0, "passes_the_test_of_stability": true, "test_of_stability": "On relaxing, no atom moves by over 0.6 Å and the cell's shape strains by at most 12%. The crystal also lies at most 5 kJ for each mole of atoms above its rivals, or, if the compound without additives already lies above its own rivals, at most 5 kJ more than that.", "volume_cubic_angstrom_per_atom": 23.206, "density_g_per_cm3": 9.721, "structure_before_relaxing": {"cell_angstrom": [[6.1159, 3.531, 3.7748], [-6.1159, 3.531, 3.7748], [0.0, -7.062, 3.7748]], "symbols": ["Au", "In", "In", "Au", "In", "In", "Au", "In", "In", "Au", "In", "In", "Au", "In", "In", "Au", "In", "In", "Cu", "In", "In"], "fractional_positions": [[0.85714, 0.71429, 0.42857], [0.82143, 0.39286, 0.53571], [0.75, 0.75, 0.75], [0.71429, 0.42857, 0.85714], [0.67857, 0.10714, 0.96429], [0.60714, 0.46429, 0.17857], [0.14286, 0.28571, 0.57143], [0.10714, 0.96429, 0.67857], [0.03571, 0.32143, 0.89286], [0.42857, 0.85714, 0.71429], [0.39286, 0.53571, 0.82143], [0.32143, 0.89286, 0.03571], [0.28571, 0.57143, 0.14286], [0.25, 0.25, 0.25], [0.17857, 0.60714, 0.46429], [0.57143, 0.14286, 0.28571], [0.53571, 0.82143, 0.39286], [0.46429, 0.17857, 0.60714], [-0.0, -0.0, -0.0], [0.96429, 0.67857, 0.10714], [0.89286, 0.03571, 0.32143]]}, "structure_after_relaxing": {"cell_angstrom": [[6.1077, 3.5263, 3.7712], [-6.1077, 3.5263, 3.7712], [-0.0, -7.0526, 3.7712]], "symbols": ["Au", "In", "In", "Au", "In", "In", "Au", "In", "In", "Au", "In", "In", "Au", "In", "In", "Au", "In", "In", "Cu", "In", "In"], "fractional_positions": [[0.85827, 0.71623, 0.42933], [0.82121, 0.39268, 0.53587], [0.75756, 0.75756, 0.75756], [0.71623, 0.42933, 0.85827], [0.68834, 0.10377, 0.96562], [0.60732, 0.46413, 0.17879], [0.14173, 0.28377, 0.57067], [0.10377, 0.96562, 0.68834], [0.03438, 0.31166, 0.89623], [0.42933, 0.85827, 0.71623], [0.39268, 0.53587, 0.82121], [0.31166, 0.89623, 0.03438], [0.28377, 0.57067, 0.14173], [0.24244, 0.24244, 0.24244], [0.17879, 0.60732, 0.46413], [0.57067, 0.14173, 0.28377], [0.53587, 0.82121, 0.39268], [0.46413, 0.17879, 0.60732], [0.0, 0.0, 0.0], [0.96562, 0.68834, 0.10377], [0.89623, 0.03438, 0.31166]]}, "additives_sites": "One ordered arrangement, the lowest that the learned potential PET-MAD found on relaxing candidates. It also gave the starting volume.", "unused_percentage": "Where the design's additive is \"none\", nothing is added, and the percentage beside it has no effect.", "run_times": ["search of arrangements with the learned potential PET-MAD (21 atoms): 14 s on 16 vCPUs (AMD EPYC).", "r²SCAN relaxation of the cell, 2 runs (21 atoms): 61 to 194 s each on 16 vCPUs (Intel Xeon).", "r²SCAN bands in the DFT code (21 atoms): 46 s on 16 vCPUs (Intel Xeon)."]}